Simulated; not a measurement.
{"formula": "EuMg2Sb2", "space_group": "P-3m1", "property": "relaxed structure and ground state", "method": {"name": "PBE+D3", "program": "dft", "in_general": "The crystal is relaxed with density functional theory in a plane-wave PAW code, using PBE+D3, with spin. That is PBE, a GGA functional, with the D3(BJ) correction for dispersion forces. DFT starts from a learned potential's guess (PET-MAD or PET-OMat) where that lies near the starting structure, and from the starting structure too where the guess goes far. A few collinear magnetic orders are tried wherever a moment survives, and the relaxation keeps the starting symmetry unless such an order lowers it. All this is at 0 K, for perfectly ordered crystals, without zero-point energy, spin–orbit coupling or a Hubbard U."}, "caution": "Some of these results are doubtful; see the notes after them.", "values": {"volume_Å3_per_atom": 28.18, "density_g_per_cm3": 5.23, "formation_energy_eV_per_atom": -0.743, "band_gap_eV": 0.0, "magnetic_order": "ferromagnetic", "net_spin_moment_μB_per_formula_unit": 7.0, "largest_atomic_spin_moment_μB": 6.84}, "structure": {"cell": {"a": 4.656, "c": 7.505}, "sites": [["Eu", "1a", 0, 0, 0], ["Mg", "2d", "1/3", "2/3", 0.3679], ["Sb", "2d", "1/3", "2/3", 0.7527]], "relaxed_in": "PBE+D3", "starting_structure": "a measured one from the Crystallography Open Database", "before_relaxation": {"space_group": "P-3m1", "cell": {"a": 4.695, "c": 7.724}, "sites": [["Eu", "1a", 0, 0, 0], ["Mg", "2d", "1/3", "2/3", 0.3692], ["Sb", "2d", "1/3", "2/3", 0.7471]]}}, "measured": ["Measured at an unlisted temperature: a = 4.695 Å and c = 7.724 Å (Zeitschrift für Naturforschung B 57, 1270, 2002; COD 7222675). The relaxed volume is 4.4% smaller. In the measured cell, the relaxed fractional coordinates put every atom within 0.05 Å of its measured place."], "notes_on_the_results": {"notes": ["Relaxed EuMg₂Sb₂: space group P-3m1, 5 atoms in the primitive cell, 28.18 Å³ per atom, 5.23 g/cm³", "Neighbours: Eu has 6 Sb at 3.27 Å and 6 Mg at 3.85 Å. Mg has 4 Sb (3 at 2.84 and 1 at 2.89 Å), 3 Mg at 3.34 Å and 3 Eu at 3.85 Å. Sb has 4 Mg (3 at 2.84 and 1 at 2.89 Å) and 3 Eu at 3.27 Å.", "Formation energy: −0.743 eV per atom, from bcc Eu (space group Im-3m, antiferromagnetic in PBE+D3), hcp Mg (space group P6_3/mmc) and rhombohedral Sb (space group R-3m).", "Magnetism: undecided, since the lowest states are too close to rank with confidence. One has opposed spins and no net moment, and the results here are for another, which is ferromagnetic, with a net moment of 7.00 μB per formula unit (μ₀M = 0.579 T). The moments within atomic spheres, whose radii are about 0.4 of each atom's shortest bond and so grow with it, are Eu 6.84 μB.", "This is the lowest state found from five collinear starts. On the structure relaxed from parallel spins, rougher runs with fewer k-points give the states these energies in meV per Eu, by the share of Eu–Eu pairs that are opposed: parallel, 0; none at 4.66 Å and all at 7.50 Å, +1.8; 2/3 at 4.66 Å and none at 7.50 Å, +13.7; 2/3 at 4.66 Å and half at 7.50 Å, +14.0. With the full k-points, and relaxed only where that promised a gain, the best other state lies 0.5 meV per Eu higher. The list leaves out further states, from +14.1 up.", "Band gap (PBE+D3): none, as the valence and conduction bands overlap, by at least 0.26 eV. The density of states at the Fermi level, averaged over about 0.1 eV, is 0.19 per eV per atom. Its spin polarisation is 98%, in favour of the majority spin. It is a half-metal: the minority spin has a gap of 0.79 eV, with the Fermi level 0.70 eV above the gap's lower edge. But PBE puts europium's filled 4f states too high, which often closes a gap, and makes what is said of the two spins unreliable. The electrons here nearly fill whole bands, so the real crystal may well be a semiconductor."], "on_the_method": {"caveats": ["The density of states at the Fermi level, averaged over about 0.1 eV, is 0.19 per eV per atom. Its spin polarisation is 98%, in favour of the majority spin. It is a half-metal: the minority spin has a gap of 0.79 eV, with the Fermi level 0.70 eV above the gap's lower edge. But PBE puts europium's filled 4f states too high, which often closes a gap, and makes what is said of the two spins unreliable."]}}, "run_times": {"this_calculation": ["PBE+D3 single point, 9 runs (spin-polarised): from 3 s (5 atoms, 75 k-points) to 15 s (10 atoms, 432 k-points) on 4 vCPUs (AMD EPYC), summing to 79 s.", "PBE+D3 single point (20 atoms, 128 k-points, spin-polarised, light settings): 29 s on 16 vCPUs (AMD EPYC).", "PBE+D3 relaxation (5 atoms, 288 k-points, spin-polarised, 5 steps): 9 s on 4 vCPUs (AMD EPYC).", "PBE+D3 single point with band energies, 2 runs (5 atoms, 864 k-points, spin-polarised): 8 s (bands at 190 k-points) and 24 s (bands at 667 k-points) on 16 vCPUs (AMD EPYC).", "PBE+D3 single point with band energies (5 atoms, 864 k-points, bands at 11 k-points, spin-polarised): 9 s on 4 vCPUs (AMD EPYC).", "s-dftd3, D3 dispersion energies at several volumes (5 atoms): 1 s on 4 vCPUs (AMD EPYC).", "Together these used 23 vCPU-minutes."]}}